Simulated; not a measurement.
{"formula": "VRh3", "space_group": "P6_3/mmc", "property": "electric field gradients and quadrupole couplings", "method": {"name": "r²SCAN", "program": "dft", "known_error": "In our tests on 74 crystals, 83 quadrupole couplings of various elements lay typically 10% from the measured ones, and within 25% four times in five, though small ones can be far off."}, "notes": ["The gradients are for atoms at rest. Vzz is the tensor's principal value of largest size. A coupling is the size of eQVzz/h, for the isotope's tabulated quadrupole moment Q (Stone, IAEA, INDC(NDS)-0833, 2021)."], "caution": "Some of these results are doubtful; see the notes after them.", "structure": {"cell": {"a": 5.379, "c": 4.281}, "sites": [["V", "2c", "1/3", "2/3", 0.25], ["Rh", "6h", 0.8324, 0.6648, 0.25]], "relaxed_in": "r²SCAN", "starting_structure": "a calculated one from the Materials Project"}, "values": {"sites": {"V": {"Vzz_1e21_V_per_m2": -1.37, "asymmetry": 0.0, "Vzz_axis": "along c", "isotope": "51V", "quadrupole_coupling_size_MHz": 1.73, "highest_NQR_line_MHz": 0.37}, "Rh": {"Vzz_1e21_V_per_m2": 2.51, "asymmetry": 0.83}}}, "ground_state": {"method": "r²SCAN", "program": "dft", "energy_above_hull_meV_per_atom": 0, "magnetic_order": "none"}, "notes_on_the_results": {"notes": ["By Löwdin's projections, V's d orbitals hold 3.80 electrons, and dxy + dx²−y² − (dxz + dyz)/2 − dz² is −0.06, with z along the axis of Vzz. These counts move charge from anions to cations, so they compare only between sites with like neighbours, and to about 0.03 electron. A positive imbalance makes Vzz more positive, but uneven p orbitals, which aren't counted, often outweigh it.", "At Rh, a coarser mesh of k-points may change the gradient by up to a quarter, or by 0.04 × 10²¹ V/m² where it is small.", "Where the asymmetry is near 1, Vzz's sign and axis say little."]}, "run_times": {"this_property": ["r²SCAN single point with electric field gradients (8 atoms, 4,275 k-points): 13 s on 16 vCPUs (AMD EPYC).", "r²SCAN single point with electric field gradients (8 atoms, 2,160 k-points): 22 s on 4 vCPUs (AMD EPYC).", "r²SCAN single point (8 atoms, 972 k-points): 20 s on 4 vCPUs (AMD EPYC).", "Together these used 6.3 vCPU-minutes."]}}